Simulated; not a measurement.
{"formula": "Ga2S3", "space_group": "Cc", "property": "Raman spectrum", "method": {"name": "harmonic modes at Γ, from force constants, Born charges and Raman tensors by perturbation theory in r²SCAN, with Placzek's formula for a powder's areas at 532 nm and 300 K, off resonance", "program": "The DFT code, with our own scripts for the modes, their symmetries and their areas", "known_error": "In our tests on 40 insulators, half of 110 measured Raman lines were met within 1.4%, and nine in ten within 7%; the line of largest area was the one that is measured strongest in 8 of 10 crystals (whose spectra we took from memory), and no efficiency was set against a measured one."}, "notes": ["Strongest means of largest area. Widths aren't calculated, and a narrow line may stand taller.", "Only a few kinds of bond are examined in naming a mode's motion, so it may also stretch others.", "Stability away from Γ wasn't calculated.", "The remaining notes are on the crystal's structure and ground state.", "A crystal with this formula and space group has been made, but this one began from another, predicted structure, and needn't have the same arrangement of atoms.", "The gap in r²SCAN is typically 20 to 30% too narrow, by our tests."], "caution": "Some of these results are doubtful; see the notes after them.", "structure": {"cell": {"a": 6.416, "b": 11.271, "c": 6.377, "beta": 108.69}, "sites": [["Ga", "4a", 0, 0.0841, 0], ["Ga", "4a", 0.0325, 0.2531, 0.5038], ["S", "4a", 0.1381, 0.413, 0.3655], ["S", "4a", 0.1489, 0.251, 0.8872], ["S", "4a", 0.1527, 0.0795, 0.3826]], "relaxed_in": "r²SCAN", "starting_structure": "a calculated one from the Materials Project"}, "values": {"lines_allowed_by_symmetry": 27, "strongest_line_cm-1": 230, "strongest_line_percent_of_area": 46, "strongest_line_efficiency_1e-9_per_cm_per_sr": 1300, "total_efficiency_1e-9_per_cm_per_sr": 2700, "lines": [{"frequency_cm-1": 74, "symmetry": "A″", "area_percent_of_strongest": 2, "kinetic_energy_and_motion": "Ga 67%, S 33%"}, {"frequency_cm-1": 81, "symmetry": "A′", "area_percent_of_strongest": 9, "kinetic_energy_and_motion": "Ga 60%, S 40%"}, {"frequency_cm-1": 105, "symmetry": "A″", "area_percent_of_strongest": 6, "kinetic_energy_and_motion": "S 72%, Ga 28%"}, {"frequency_cm-1": 110, "symmetry": "A′", "area_percent_of_strongest": 5, "kinetic_energy_and_motion": "Ga 72%, S 28%"}, {"frequency_cm-1": 122, "symmetry": "A′", "area_percent_of_strongest": 11, "kinetic_energy_and_motion": "S 69%, Ga 31%"}, {"frequency_cm-1": 123, "symmetry": "A″", "area_percent_of_strongest": 3, "kinetic_energy_and_motion": "Ga 77%, S 23%"}, {"frequency_cm-1": 141, "symmetry": "A′", "area_percent_of_strongest": 16, "kinetic_energy_and_motion": "Ga 66%, S 34%"}, {"frequency_cm-1": 148, "symmetry": "A″", "area_percent_of_strongest": 6, "kinetic_energy_and_motion": "S 51%, Ga 49%"}, {"frequency_cm-1": 153, "symmetry": "A″", "area_percent_of_strongest": 2, "kinetic_energy_and_motion": "Ga 73%, S 27%"}, {"frequency_cm-1": 155, "symmetry": "A′", "area_percent_of_strongest": 5, "kinetic_energy_and_motion": "Ga 71%, S 29%"}, {"frequency_cm-1": 176, "symmetry": "A″", "area_percent_of_strongest": 1, "kinetic_energy_and_motion": "S 56%, Ga 44%"}, {"frequency_cm-1": 230, "symmetry": "A′", "area_percent_of_strongest": 100, "kinetic_energy_and_motion": "S 87%"}, {"frequency_cm-1": 266, "symmetry": "A″", "area_percent_of_strongest": 1, "kinetic_energy_and_motion": "Ga 56%, S 44%"}, {"frequency_cm-1": 272, "symmetry": "A″", "area_percent_of_strongest": "<1", "kinetic_energy_and_motion": "S 58%, Ga 42%"}, {"frequency_cm-1": 284, "symmetry": "A′", "area_percent_of_strongest": 5, "kinetic_energy_and_motion": "S 59%, Ga 41%"}, {"frequency_cm-1": 308, "symmetry": "A′", "area_percent_of_strongest": 3, "kinetic_energy_and_motion": "S 75%, Ga 25%; stretches Ga–S"}, {"frequency_cm-1": 313, "symmetry": "A′", "area_percent_of_strongest": 2, "kinetic_energy_and_motion": "S 80%, Ga 20%; stretches Ga–S"}, {"frequency_cm-1": 319, "symmetry": "A″", "area_percent_of_strongest": "<1", "kinetic_energy_and_motion": "S 76%, Ga 24%; stretches Ga–S"}, {"frequency_cm-1": 333, "symmetry": "A″", "area_percent_of_strongest": 1, "kinetic_energy_and_motion": "S 83%, Ga 17%; stretches Ga–S"}, {"frequency_cm-1": 339, "symmetry": "A′", "area_percent_of_strongest": 6, "kinetic_energy_and_motion": "S 83%, Ga 17%; stretches Ga–S"}, {"frequency_cm-1": 342, "symmetry": "A′", "area_percent_of_strongest": 1, "kinetic_energy_and_motion": "S 88%; stretches Ga–S"}, {"frequency_cm-1": 343, "symmetry": "A″", "area_percent_of_strongest": 1, "kinetic_energy_and_motion": "S 92%; stretches Ga–S"}, {"frequency_cm-1": 345, "symmetry": "A″", "area_percent_of_strongest": "<1", "kinetic_energy_and_motion": "S 94%; stretches Ga–S"}, {"frequency_cm-1": 383, "symmetry": "A″", "area_percent_of_strongest": 6, "kinetic_energy_and_motion": "S 69%, Ga 31%; stretches Ga–S"}, {"frequency_cm-1": 383, "symmetry": "A′", "area_percent_of_strongest": 17, "kinetic_energy_and_motion": "S 66%, Ga 34%; stretches Ga–S"}, {"frequency_cm-1": 401, "symmetry": "A″", "area_percent_of_strongest": 2, "kinetic_energy_and_motion": "S 79%, Ga 21%; stretches Ga–S"}, {"frequency_cm-1": 401, "symmetry": "A′", "area_percent_of_strongest": 2, "kinetic_energy_and_motion": "S 80%, Ga 20%; stretches Ga–S"}], "optical_modes_by_where_symmetry_allows_them": {"Raman and infrared": "13A′ + 14A″"}, "mean_electronic_permittivity": 5.57}, "measured": ["Measured on Ga2S3 (γ, F-43m): electronic permittivity 5.8 (298 K, infrared reflectivity)."], "ground_state": {"method": "r²SCAN", "program": "dft", "energy_above_hull_meV_per_atom": 0, "magnetic_order": "none"}, "notes_on_the_results": {"notes": ["In the vibration at 230 cm⁻¹, with the largest move of an atom taken as 0.1 Å, the first-order changes of length include +0.01 to +0.08 Å for Ga–S (2.20 to 2.33 Å long, and changing most at 2.33).", "For the three strongest lines, the sites with at least 15% of the kinetic energy are: S2 (40%) and S3 (34%) in the A′ line at 230 cm⁻¹; S1 (56%), Ga2 (17%) and Ga1 (17%) in the A′ line at 383 cm⁻¹; Ga1 (45%), Ga2 (21%) and S2 (20%) in the A′ line at 141 cm⁻¹. An element's sites are numbered in the structure's order.", "With a least direct gap of only 2.46 eV in r²SCAN, the Raman strengths are rough, and in our test a gap of 1.2 eV gave ZnO the wrong strongest line. They grow fast as a gap narrows, so any error in the gap shows in them, and a laser of 2.33 eV that is near the real gap, or above it, gives other strengths, by resonance.", "Polar modes are given at their transverse frequencies, with only the Raman area that is scattered within about 15 cm⁻¹ of those. Their longitudinal and oblique waves scatter at other frequencies, up to 429 cm⁻¹, and are left out of the lines, the total and the shares."]}, "run_times": {"this_property": ["r²SCAN DFPT Γ-point phonons, permittivity and Born charges with their ground state (10 atoms, 80 k-points, further k-points of its own for the field's response): 62 s on 16 vCPUs (AMD EPYC).", "r²SCAN DFPT Raman tensors and χ⁽²⁾ with their ground state (10 atoms, 4×4×4 k-mesh, 6×6×6 k-mesh for the density and further k-points of its own for the field's response): 3.2 min on 16 vCPUs (Intel Xeon).", "Together these used 68 vCPU-minutes."]}}